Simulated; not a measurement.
{"formula": "CuB2S4O16", "space_group": "P-1", "property": "effective masses", "method": {"name": "r²SCAN without spin–orbit coupling or phonons, as the bare bands' conductivity masses, averaged over each edge's carriers at 300 K", "program": "The DFT code and BoltzTraP2 26.3.1"}, "notes": ["A carrier's mass is the harmonic mean over directions.", "The distance to the next band is the least at one k-point, among the states within 0.1 eV of the edge.", "A density-of-states mass is that of one band with both spins which would hold as many carriers.", "The moments are held in their order, which a real crystal may have lost at 300 K. Another order, even of nearly the same energy, can halve or double a heavy mass.", "Values are capped at 50 mₑ. A heavier mass is only rough, and the interpolation's noise can make it far too light.", "Coordinates of k are in the reciprocal axes of the conventional cell.", "The remaining notes are on the crystal's structure and ground state.", "r²SCAN can choose the wrong magnetic order, or give one to a crystal that really has none."], "caution": "Some of these results are doubtful; see the notes after them.", "structure": {"cell": {"a": 5.309, "b": 7.207, "c": 7.932, "alpha": 73.2, "beta": 70.86, "gamma": 85.66}, "sites": [["Cu", "1a", 0, 0, 0], ["B", "2i", 0.0985, 0.2752, 0.4644], ["S", "2i", 0.0918, 0.4208, 0.7501], ["S", "2i", 0.2815, 0.9918, 0.2945], ["O", "2i", 0.0909, 0.0721, 0.1967], ["O", "2i", 0.0818, 0.7349, 0.1046], ["O", "2i", 0.1076, 0.4229, 0.2923], ["O", "2i", 0.1795, 0.7942, 0.4336], ["O", "2i", 0.215, 0.3554, 0.5731], ["O", "2i", 0.282, 0.1203, 0.4174], ["O", "2i", 0.299, 0.4906, 0.7921], ["O", "2i", 0.4522, 0.033, 0.8125]], "relaxed_in": "r²SCAN", "starting_structure": "a measured one from the Crystallography Open Database"}, "values": {"electron_mass_mₑ": "over 50", "electron_masses_by_direction_mₑ": {"at 5° from b": "over 50", "at 23° from c": "over 50", "at 20° from the normal to the bc plane": "over 50"}, "electron_density_of_states_mass_mₑ": 19, "effective_density_of_conduction_states_at_300_K_per_cm3": 2.1e+21, "conduction_bottom_at": "zone-boundary point k = (0.5, 0, 0.5)", "distance_to_the_next_conduction_band_of_its_spin_eV": 4.7, "distance_to_the_conduction_bottom_of_the_other_spin_eV": 4.66, "hole_mass_mₑ": 17, "hole_masses_by_direction_mₑ": {"at 14° from the normal to the bc plane": 8.2, "at 38° from the normal to the ab plane": 20, "at 35° from b": "over 50"}, "hole_density_of_states_mass_mₑ": 8.9, "effective_density_of_valence_states_at_300_K_per_cm3": 6.6e+20, "valence_top_at": "zone-boundary point k = (0.5, 0, 0.5)", "distance_to_the_next_valence_band_of_its_spin_eV": 0.46, "distance_to_the_valence_top_of_the_other_spin_eV": 0.43}, "ground_state": {"method": "r²SCAN", "program": "dft", "energy_above_hull_meV_per_atom": 0, "magnetic_order": "ferromagnetic", "kind_of_order_is_decided_in_this_method": false}, "notes_on_the_results": {"notes": ["Electrons, whose edge lies at the zone-boundary point k = (0.5, 0, 0.5): 65 mₑ at 5° from b, 310 at 23° from c and 650 at 20° from the normal to the bc plane, with a harmonic mean of 150. Their density-of-states mass, that of one band with both spins which would hold as many carriers as all their valleys do, is 19.0 mₑ. At the edge's own wavevector, the next band of its spin lies 6.03 eV higher. Among the states within 0.1 eV of the edge, that vertical distance falls to about 4.70 eV. The other spin's edge lies about 4.66 eV higher.", "Holes, whose edge lies at the zone-boundary point k = (0.5, 0, 0.5): 8.21 mₑ at 14° from the normal to the bc plane, 20.3 at 38° from the normal to the ab plane and 1400 at 35° from b, with a harmonic mean of 17.5. Their density-of-states mass, that of one band with both spins which would hold as many carriers as all their valleys do, is 8.87 mₑ. At the edge's own wavevector, the next band of its spin lies 0.50 eV lower. Among the states within 0.1 eV of the edge, that vertical distance falls to about 0.46 eV. The other spin's edge lies about 0.43 eV lower.", "HSE06 puts the conduction bottom at zone-boundary point k = (0.5, 0, 0), so the electrons' masses may differ from these.", "HSE06 puts the valence top near k = (0.5, 0.33, 0.33), so the holes' masses may differ from these.", "The gap of these bands, 1.71 eV, is well under HSE06's, 4.45, but HSE06 can overstate the gaps of such compounds, so either may be the nearer.", "The remaining notes are on the crystal's structure and ground state.", "The magnetic order is undecided, since the lowest states are too close to rank with confidence.", "Without a U, the gap in r²SCAN of a compound with moments on an open d shell can be several times too narrow."], "on_the_method": {"known_error": "We have no test on magnets or on bands as narrow as its electrons' and holes', whose masses depend strongly on the functional, and whose real carriers often hop as small polarons."}}, "run_times": {"this_property": ["r²SCAN single point with band energies, 5 runs (23 atoms, 168 k-points, spin-polarised): from 43 s (bands at 106 k-points) to 2.0 min (bands at 320 k-points) on 16 vCPUs, summing to 6.0 min.", "BoltzTraP2, band interpolation and Boltzmann transport (23 atoms, 3 bands, 225 irreducible k-points): 2 s on 4 vCPUs (AMD EPYC).", "Together these used 97 vCPU-minutes."]}}